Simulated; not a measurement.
{"formula": "Cd4Te3Se", "space_group": "P-43m", "property": "point defect", "of": {"defect": "F on Se's site"}, "method": {"name": "DD-RSH-CAM supercell at one k-point, with the atoms held where r²SCAN+rVV10 left them after a search in PBEsol, and corrected for its size", "program": "VASP 6.6.1, with our DFT code for the band gap and the permittivities, and pydefect 0.10.1 for the correction", "known_error": "Seventeen donors' levels were 0.19 eV from measured ones on average, but the six deeper than 0.1 eV were 0.4 off and the worst 1.7."}, "notes": ["Charges from +1 to −1 were calculated, in a supercell of 48 atoms whose images lie 11.1 Å apart. There, at one mean-value k-point, away from Γ, VASP relaxed nine defect structures with PBEsol, and then, with r²SCAN+rVV10, the best at each charge that the defect held. A relaxation stops, often at its first step in the second functional, once it is predicted to gain under 4 meV more in the first or 8 meV in the second, and that gain is counted. One that runs out of steps may have up to 50 meV left. The size correction (after Kumagai and Oba) uses a static permittivity of 10.5.", "Only the nearest neighbours are listed, so longer bonds may be left out.", "The remaining notes are on the crystal's structure and ground state.", "Without spin–orbit coupling, a narrow gap in r²SCAN+rVV10 of a compound of Sb, Te, Hg or Tl can be too wide as well as too narrow.", "With spin–orbit coupling a gap in r²SCAN+rVV10 is usually too narrow, so it needn't be nearer the real one than the gap without."], "caution": "Some of these results are doubtful; see the notes after them.", "structure": {"cell": {"a": 6.414}, "sites": [["Cd", "4e", 0.2409, 0.2409, 0.2409], ["Te", "3c", 0, 0.5, 0.5], ["Se", "1a", 0, 0, 0]], "relaxed_in": "r²SCAN+rVV10", "starting_structure": "an ordered model of a disordered alloy, made by putting other elements into a structure from the Materials Project or the Crystallography Open Database and relaxing it with the learned potential PET-OMat"}, "values": {"host_band_gap_eV": 1.84, "stable_charges": [1, -1], "transition_levels": [{"charges": "+1/-1", "above_valence_band_eV": 1.62, "below_conduction_band_eV": 0.22}]}, "ground_state": {"method": "r²SCAN+rVV10", "program": "our DFT code", "energy_above_hull_meV_per_atom": 11, "magnetic_order": "none"}, "notes_on_the_results": {"notes": ["VASP then ran DD-RSH-CAM on three of the defect's structures and on the perfect cell, with the atoms held. Those are the states that were stable in r²SCAN or might become so, and the hybrid hasn't tested any other charge. The valence-band top is the perfect cell's highest level, moved by r²SCAN's step from its k-point to the true top, and the gap of 1.8 eV is DD-RSH-CAM's by our DFT code. These values leave out spin–orbit coupling, which narrows the ground state's gap by 0.23 eV. DD-RSH-CAM's share of exact exchange falls from 100% at short range to 14% at long range, which is the inverse of the crystal's electronic permittivity, and is half way between at 0.4 Å.", "As the Fermi level rises through the gap, the defect's charge goes from +1 to −1. (+1/−1) lies 1.62 eV above the valence-band top and 0.22 eV below the conduction-band bottom. It takes more than one electron at once (negative U), and there the charge 0 lies 0.21 eV higher by a hydrogen-like estimate.", "Counting from the valence-band top, the study from r²SCAN+rVV10's energies, in HSE06's gap of 1.4 eV, has (+1/−1) at 1.24 eV. That puts (+1/−1) 0.20 eV below HSE06's conduction-band bottom.", "At a charge of +1, it has 3 Cd at 2.37 to 2.42 Å, where Se had 4 Cd at 2.68 Å, and lies 0.7 Å off the site, and one Cd atom has moved 0.9 Å away from the defect's site. At a charge of −1, it has 3 Cd at 2.25 to 2.68 Å, where Se had 4 Cd at 2.68 Å, and lies 1.2 Å off the site, and one Cd atom has moved 1.1 Å towards the defect's site.", "Another form of this crystal is 3 meV per atom lower, so this one may be unstable to a distortion that this supercell can't hold."]}, "run_times": {"this_property": ["Our DFT code, r²SCAN DFPT permittivity and Born charges with their ground state (8 atoms, 5×5×5 k-mesh, 7×7×7 k-mesh for the density and further k-points of its own for the field's response): 41 s on 16 vCPUs (AMD EPYC).", "Our DFT code, RPA@r²SCAN dielectric matrix at one q-point with its ground state (8 atoms, 4 k-points, 1,101 empty bands, 150 eV screening cutoff): 13 s on 16 vCPUs (AMD EPYC).", "Our DFT code, DD-RSH-CAM single point (8 atoms, 54 k-points): 32 s on 16 vCPUs (AMD EPYC).", "Our DFT code, r²SCAN single point, 2 runs (8 atoms): 7 s (32 k-points) and 11 s (128 k-points) on 4 vCPUs (AMD EPYC).", "Our DFT code, r²SCAN single point with band energies, 3 runs (8 atoms): from 4 s (32 k-points, bands at 2 k-points) to 10 s (5×5×5 k-mesh, bands at 4 k-points) on 4 vCPUs (AMD EPYC), summing to 21 s.", "Our DFT code, HSE06 single point (8 atoms, 54 k-points): 25 s on 16 vCPUs (AMD EPYC).", "Our DFT code, r²SCAN DFPT Γ-point phonons, permittivity and Born charges with their ground state (8 atoms, 5×5×5 k-mesh, 7×7×7 k-mesh for the density and further k-points of its own for the field's response): 68 s on 16 vCPUs (AMD EPYC).", "pydefect, finite-size charge corrections, 10 runs: 1 to 3 s each on 4 vCPUs (AMD EPYC), summing to 20 s.", "Its runs, timed or not, include those on the perfect crystal, and the semilocal search for the defect's structures."]}}